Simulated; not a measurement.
{"formula": "CoPd3Al6", "space_group": "P3m1", "property": "optical response and colour of a metal", "method": {"name": "r²SCAN", "program": "dft", "known_error": "In our tests on 21 metals, its reflectance near 633 nm missed the measured one by 4 percentage points in the median, but by 19 to 28 in copper, TiN and AuAl₂, and in an earlier test by 38 in VN."}, "notes": ["The spectrum is that of independent particles, without local fields or spin–orbit coupling. The free electrons' damping isn't calculated, but taken as 0.1 eV. The transitions between bands are smeared by 0.1 eV, and their lifetimes, which would smooth peaks and dips, are left out.", "A reflectance is a flat surface's at normal incidence, and the colour is that of its mirror reflection in daylight. They and ε are means over polarisations. The film is free-standing and has that mean ε, and the sunlight is AM1.5G. The sphere is far smaller than the wavelength, and a value for a range is a mean over photon energy. The dip is the lowest clear local minimum from 390 to 750 nm, and its place is only rough.", "The lowest plasmon is taken as the first energy at which ε₁ rises through zero with an ε₂ under 2, or under 5 if that zero is sharp. The strongest peak of energy loss can lie far higher. Over 8 eV ε₁ often grazes zero, so the plasmon can be many eV wide, and another zero could have counted. Its energy hasn't been tested against measurement.", "The remaining notes are on the crystal's structure and ground state.", "r²SCAN puts the magnetic metals Cr, Fe and Co too low in energy beside many of their compounds, so one that has been made can seem unstable, most of all where that element is among its competing phases."], "values": {"unscreened_plasma_energy_of_free_electrons_eV": 5.3, "least_unscreened_plasma_energy_over_polarisations_eV": 4.18, "polarisation_of_plasmon_and_onset": "across c", "lowest_plasmon_eV": 17.13, "interband_onset_eV": null, "reflectance_percent": {"450 nm": 43, "550 nm": 46, "633 nm": 47, "650 nm": 47}, "permittivity_at_633_nm": {"ε1": 0.41, "ε2": 13}, "dip_in_reflectance": {"wavelength_nm": 390, "reflectance_percent": 37}, "interband_ε2": {"0.5 eV": 33, "0.75 eV": 25, "1 eV": 16, "1.25 eV": 15, "1.5 eV": 14, "2 eV": 13, "3 eV": 8.9, "5 eV": 9.1}, "colour_CIELAB": {"L*": 74, "a*": -1, "b*": 3, "C*": 4}, "sunlight_absorbed_by_an_opaque_piece_percent": 43, "daylight_through_a_10_nm_film_percent": 33, "width_of_hyperbolic_range_eV": 0.0, "absorption_of_a_small_sphere_in_water_um2_per_um3": {"400 to 700 nm": 20, "700 to 1350 nm": 8.0}, "mean_interband_ε2_from_800_to_2500_nm": 19}, "structure": {"cell": {"a": 4.148, "c": 10.231}, "sites": [["Co", "1a", 0, 0, 0], ["Pd", "1a", 0, 0, 0.4964], ["Pd", "1b", "1/3", "2/3", 0.1508], ["Pd", "1b", "1/3", "2/3", 0.6561], ["Al", "1a", 0, 0, 0.2439], ["Al", "1a", 0, 0, 0.7664], ["Al", "1b", "1/3", "2/3", 0.3956], ["Al", "1b", "1/3", "2/3", 0.9041], ["Al", "1c", "2/3", "1/3", 0.0509], ["Al", "1c", "2/3", "1/3", 0.5772]], "relaxed_in": "r²SCAN", "starting_structure": "a calculated one, made by putting other elements into a structure from the Materials Project or the Crystallography Open Database and relaxing it with the learned potential PET-OMat"}, "ground_state": {"method": "r²SCAN", "program": "dft", "energy_above_hull_meV_per_atom": 39, "magnetic_order": "none"}, "notes_on_the_results": {"notes": ["The free electrons' plasma energy is 5.30 eV (5.8 across c and 4.2 along c). The plasmon is given for light polarised across c, where the crystal conducts best. That polarisation's ε₁ first rises through zero at 2.95 eV, but with an ε₂ of 8.7 that is too damped to count as a plasmon. The lowest zero that is sharp, or has little loss, is the plasmon at 17.13 eV.", "Up to 8 eV, the mean ε₂ of the transitions between bands has a local peak of 12 at 3.7 eV. For light polarised across c, the ε₂ of the transitions between bands is already over 1 at 0.3 eV, the lowest energy that is looked at, so no onset is given. A clear window, in which it stays under 1 just above the plasmon, is looked for only where the plasmon lies under 5 eV.", "At 633 nm, by axis, ε is −1.7 + 13i across c and 4.6 + 13i along c. Depending on the polarisation, it reflects 50% across c and 41% along c, a contrast of 8 points by the unrounded values.", "The absorption of a small sphere of it in water has no strong, clear peak between 0.5 and 5 eV, but rises to 57 μm² per μm³ by 5 eV. The sphere's plasmon needs ε₁ near −3.5 and a small ε₂.", "From 1.27 eV to 2.95 eV, ε₁ is negative for one polarisation and positive for another, and that is the widest of several such stretches. But to count as hyperbolic it has to be larger in size than ε₂ in both, and no such range is 0.05 eV wide. Within that stretch it comes nearest at 1.82 eV, where ε is −2.9 + 12i across c and 3.0 + 13i along c."]}, "run_times": {"this_property": ["r²SCAN single point with independent-particle optics (10 atoms, 540 k-points, 113 bands, k·p interpolation between the k-points): 1.8 min on 4 vCPUs (AMD EPYC)."]}}